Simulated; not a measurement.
{"formula": "BaSi7N10", "space_group": "Pc", "property": "dielectric response", "method": {"name": "r²SCAN perturbation theory, at 0 K", "program": "dft", "known_error": "In our tests against measurements, in r²SCAN, electronic permittivities of main-group and closed-shell compounds were typically 4% too high (65 crystals), and static ones under 20 were 4% off (85, mostly measured at room temperature)."}, "notes": ["The indices and the reflectance, at normal incidence, hold well below the gap and above the vibrations, and the polarisability is by Clausius and Mossotti's relation. A single permittivity is a mean over directions, and the single index and the reflectance follow from the mean electronic permittivity. The principal indices are listed lowest first, and the birefringence is their spread.", "Tensors have x along a and y in the plane of a and b, and a Born tensor is that of the atom at its site's listed position, with a row for each direction of the field. An element's sites are numbered in the structure's order.", "The listed frequencies are harmonic, at Γ and transverse, with each degenerate set given once. Stability away from Γ wasn't calculated.", "The static permittivity is for a cell that keeps its shape, so it leaves out any part from a piezoelectric strain.", "The remaining notes are on the crystal's structure and ground state.", "The gap in r²SCAN is typically 20 to 30% too narrow, by our tests."], "values": {"static_permittivity": 11.8, "electronic_permittivity": 4.08, "ionic_permittivity": 7.77, "refractive_index": 2.02, "principal_refractive_indices": [2.011, 2.018, 2.027], "birefringence": 0.016, "reflectance_below_the_gap": 0.114, "electronic_polarisability_Å3_per_formula_unit": 25.8, "static_permittivity_tensor": [[11.4, 0, 0.9], [0, 10.6, 0], [0.9, 0, 13.5]], "electronic_permittivity_tensor": [[4.1, 0, -0.03], [0, 4.07, 0], [-0.03, 0, 4.06]], "born_charges_e": [{"site": "Ba", "mean": 2.78, "tensor": [[2.91, 0.03, -0.04], [-0.01, 2.69, 0], [0.02, -0.02, 2.73]]}, {"site": "Si1", "mean": 3.36, "tensor": [[3.52, -0.29, -0.03], [-0.3, 3.38, -0.16], [0.03, -0.14, 3.18]]}, {"site": "Si2", "mean": 3.3, "tensor": [[3.2, 0.08, 0.16], [0.05, 3.31, 0.06], [0.13, -0.14, 3.39]]}, {"site": "Si3", "mean": 3.11, "tensor": [[3.21, -0.48, -0.28], [-0.48, 3.09, -0.06], [-0.43, -0.12, 3.03]]}, {"site": "Si4", "mean": 3.28, "tensor": [[2.82, 0.17, 0.04], [0.17, 3.61, -0.01], [0.08, -0.01, 3.4]]}, {"site": "Si5", "mean": 3.11, "tensor": [[3.19, 0.48, -0.35], [0.44, 3.08, 0.05], [-0.51, 0.08, 3.07]]}, {"site": "Si6", "mean": 3.24, "tensor": [[3.19, 0.24, -0.15], [0.15, 3.19, -0.08], [-0.03, 0.12, 3.35]]}, {"site": "Si7", "mean": 3.38, "tensor": [[3.5, 0.21, -0.09], [0.04, 3.44, -0.04], [-0.06, 0.05, 3.21]]}, {"site": "N1", "mean": -2.61, "tensor": [[-3.13, 0.1, 0.16], [0.1, -1.78, -0.04], [0.15, 0.01, -2.93]]}, {"site": "N2", "mean": -2.58, "tensor": [[-2.87, 0.87, 0.16], [0.98, -2.92, -0.06], [0.23, -0.03, -1.95]]}, {"site": "N3", "mean": -2.54, "tensor": [[-2.49, 0.54, -0.04], [0.59, -2.4, -0.13], [-0.08, -0.07, -2.72]]}, {"site": "N4", "mean": -2.53, "tensor": [[-2.41, 0.42, 0.2], [0.53, -2.95, 0.35], [0.27, 0.36, -2.25]]}, {"site": "N5", "mean": -2.55, "tensor": [[-2.5, 0.62, 0.04], [0.7, -2.29, -0.07], [0.02, -0.21, -2.85]]}, {"site": "N6", "mean": -2.6, "tensor": [[-1.69, 0.04, -0.09], [0.17, -3.17, 0.08], [-0.14, 0.04, -2.93]]}, {"site": "N7", "mean": -2.47, "tensor": [[-2.3, -0.26, 0.25], [-0.36, -2.91, -0.23], [0.26, -0.23, -2.21]]}, {"site": "N8", "mean": -2.56, "tensor": [[-2.5, -0.56, 0.01], [-0.66, -2.22, 0.13], [-0.03, 0.18, -2.95]]}, {"site": "N9", "mean": -2.53, "tensor": [[-2.64, -0.76, 0.29], [-0.75, -2.99, 0.22], [0.27, 0.14, -1.96]]}, {"site": "N10", "mean": -2.6, "tensor": [[-3.03, -0.02, -0.24], [-0.08, -2.16, 0.63], [-0.19, 0.62, -2.6]]}], "infrared_active_frequencies_cm-1": [55, 57, 73, 78, 83, 85, 177, 192, 197, 210, 213, 221, 234, 241, 251, 268, 271, 283, 287, 305, 309, 316, 328, 331, 340, 346, 356, 356, 364, 366, 381, 385, 387, 392, 396, 397, 407, 415, 420, 421, 432, 438, 440, 449, 461, 467, 471, 477, 491, 492, 515, 534, 539, 548, 597, 607, 623, 631, 637, 650, 654, 669, 681, 692, 699, 717, 723, 733, 742, 756, 766, 789, 824, 825, 838, 841, 842, 857, 859, 865, 867, 885, 897, 899, 904, 910, 931, 933, 948, 950, 961, 969, 970, 976, 1011, 1015, 1030, 1038, 1066, 1107, 1109, 1137, 1154, 1180, 1202], "permittivity_that_each_adds": [0.2, 1.71, 0.58, 0.05, 0.95, 0.86, 0.01, 0.0, 0.04, 0.1, 0.03, 0.0, 0.06, 0.0, 0.0, 0.03, 0.0, 0.02, 0.05, 0.0, 0.01, 0.03, 0.01, 0.01, 0.0, 0.0, 0.02, 0.02, 0.06, 0.0, 0.13, 0.02, 0.03, 0.03, 0.01, 0.0, 0.0, 0.01, 0.0, 0.02, 0.0, 0.11, 0.06, 0.03, 0.03, 0.04, 0.04, 0.17, 0.02, 0.0, 0.05, 0.01, 0.0, 0.01, 0.04, 0.0, 0.07, 0.02, 0.01, 0.01, 0.08, 0.01, 0.0, 0.01, 0.01, 0.04, 0.02, 0.0, 0.0, 0.0, 0.0, 0.3, 0.22, 0.01, 0.0, 0.0, 0.21, 0.05, 0.06, 0.02, 0.14, 0.02, 0.03, 0.04, 0.06, 0.03, 0.04, 0.16, 0.05, 0.06, 0.02, 0.01, 0.05, 0.01, 0.01, 0.0, 0.0, 0.01, 0.01, 0.01, 0.0, 0.06, 0.05, 0.02, 0.01], "other_optical_frequencies_cm-1": [], "highest_polar_longitudinal_frequency_cm-1": 1227}, "structure": {"cell": {"a": 6.873, "b": 6.718, "c": 9.626, "beta": 106.22}, "sites": [["Ba", "2a", 0.0003, 0.0947, 0.0009], ["Si", "2a", 0.1103, 0.3759, 0.3648], ["Si", "2a", 0.2932, 0.3655, 0.6798], ["Si", "2a", 0.4202, 0.0269, 0.3442], ["Si", "2a", 0.476, 0.3713, 0.9851], ["Si", "2a", 0.603, 0.0276, 0.6563], ["Si", "2a", 0.6635, 0.3814, 0.2888], ["Si", "2a", 0.8508, 0.3939, 0.5996], ["N", "2a", 0.0718, 0.3885, 0.5407], ["N", "2a", 0.2154, 0.159, 0.3417], ["N", "2a", 0.2559, 0.4156, 0.8487], ["N", "2a", 0.3913, 0.1324, 0.6963], ["N", "2a", 0.4616, 0.4629, 0.1487], ["N", "2a", 0.5137, 0.1171, 0.0003], ["N", "2a", 0.6379, 0.1307, 0.307], ["N", "2a", 0.6744, 0.4996, 0.9486], ["N", "2a", 0.8009, 0.1678, 0.6546], ["N", "2a", 0.881, 0.4223, 0.2352]], "relaxed_in": "r²SCAN", "starting_structure": "a calculated one from the Materials Project"}, "ground_state": {"method": "r²SCAN", "program": "dft", "energy_above_hull_meV_per_atom": 0, "magnetic_order": "none"}, "notes_on_the_results": {"notes": ["Of the 7.77 that the ions add to the mean permittivity, 1.71 comes from the vibration at 57 cm⁻¹ (kinetic energy 79% Ba and 11% Si), 0.95 from that at 83 cm⁻¹ (74% Ba, 14% Si and 12% N) and 0.86 from that at 85 cm⁻¹ (73% Ba, 14% Si and 12% N). The lowest vibration that adds 0.1 or more is at 55 cm⁻¹ (97% Ba), and adds 0.20. The polar vibrations' mean frequency, weighted by what each adds and taken over inverse squares, is 89 cm⁻¹.", "The lowest optical vibration's kinetic energy is 97% Ba, and the highest one's 81% N and 19% Si."]}, "run_times": {"this_property": ["r²SCAN DFPT Γ-point phonons, permittivity and Born charges with their ground state (36 atoms, 24 k-points, further k-points of its own for the field's response): 1.8 min on 16 vCPUs (AMD EPYC)."]}}